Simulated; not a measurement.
{"formula": "Ta2PdS6", "space_group": "C2/m", "property": "phonon-limited electrical resistivity", "method": {"name": "An attempt at harmonic phonons and their coupling to the electrons by linear response in r²SCAN, without spin–orbit coupling", "program": "dft", "known_error": "In our tests, several metals that have been made had an imaginary phonon in PBEsol, and of the 48 that didn't, three had one in r²SCAN."}, "notes": ["The second relaxation and the linear response have no dispersion forces."], "caution": "The crystal's structure or ground state is in some doubt; see the notes after the results.", "structure": {"cell": {"a": 11.893, "b": 3.278, "c": 9.992, "beta": 115.71}, "sites": [["Pd", "2a", 0, 0, 0], ["Ta", "4i", 0.3151, 0, 0.7059], ["S", "4i", 0.0128, 0, 0.241], ["S", "4i", 0.2172, 0, 0.1277], ["S", "4i", 0.3397, 0, 0.4592]], "relaxed_in": "r²SCAN+rVV10", "starting_structure": "a measured one from the Crystallography Open Database"}, "values": {"resistivity_300K_microohm_cm": null}, "ground_state": {"method": "r²SCAN+rVV10", "program": "dft", "energy_above_hull_meV_per_atom": 0, "magnetic_order": "none"}, "notes_on_the_results": {"notes": ["No value is given. Its phonons are real at the calculated wavevectors but come out imaginary between them, as they do in a crystal that is nearly unstable, or on a mesh that is too coarse. One such is 2.0i meV, at q = (0.25, 0, 0.12) in the reciprocal axes of the cell that is given, which may be a real instability or the interpolation's fault. There were 3 runs, in which the phonons' mesh, the k-points and the Fermi surface's mesh stood for supercells of the following widths. At 12, 36 and 95 Å, some phonons came out imaginary between the calculated wavevectors. At 13, 39 and 105 Å, the same happened. At 15, 31 and 93 Å, the run couldn't be completed. For the linear response, the crystal was first relaxed again in r²SCAN, where its volume is 5.5% larger and its cell's proportions change by 5%. Spin–orbit coupling is left out, which may matter with Ta.", "The remaining notes are on the crystal's structure and ground state.", "The ground state's bands, in r²SCAN+rVV10, touch or overlap only slightly, and that functional can close a real gap."]}, "run_times": {"this_property": ["r²SCAN single point (9 atoms, 54 k-points): 7 s on 4 vCPUs (Intel Xeon).", "r²SCAN relaxation, 2 runs (9 atoms): 6 s (480 k-points, 4 steps) and 17 s (225 k-points, 7 steps) on 16 vCPUs.", "r²SCAN DFPT electron–phonon coupling with its ground state, Boltzmann resistivity and Eliashberg equations, stopped early after an imaginary phonon, 2 runs (9 atoms): 2.2 h (324 k-points, 12-point q-mesh) and 2.9 h (432 k-points, 16-point q-mesh) on 60 vCPUs (Intel Xeon).", "r²SCAN DFPT electron–phonon coupling with its ground state, Boltzmann resistivity and Eliashberg equations, stopped by an error (9 atoms, 192 k-points, 24-point q-mesh): 3.8 h on 60 vCPUs (Intel Xeon).", "Together these used 534 vCPU-hours."]}}